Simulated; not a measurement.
{"formula": "Sr3CaP3", "space_group": "P2_13", "property": "relaxed structure and formation energy", "method": {"name": "r²SCAN+rVV10", "program": "dft"}, "notes": ["A learned potential took the relaxation's first steps, and DFT finished it. No distortion of lower symmetry was looked for, except any that an order of spins or orbitals brings, so the crystal may be unstable against one.", "The hull is built from a list of measured and predicted phases of these elements, in the same method. Most of those were relaxed by a learned potential and then loosely by DFT, which in a few left the potential's cell as it was.", "The states at the Fermi level are averaged over about 0.1 eV.", "A label such as Sr1 counts that element's sites, in the structure's order.", "The formation energy is relative to fcc Sr (ferromagnetic in r²SCAN+rVV10, unlike the real metal; the moments lower that metal by about 8 meV per Sr atom), fcc Ca and black P (measured enthalpies usually start from red P or else from white P, which lies higher).", "Our list of phases has no other structure of this formula, so none was compared."], "values": {"formation_energy_eV_per_atom": -1.232, "energy_above_hull_meV_per_atom": 88, "cohesive_energy_eV_per_atom": 3.9, "band_gap_eV": 0.0, "states_at_fermi_level_per_eV_per_atom": 0.9, "unenhanced_sommerfeld_coefficient_mJ_per_K2_per_mol_of_atoms": 2.13, "density_g_per_cm3": 3.49, "volume_Å3_per_atom": 26.88, "magnetic_order": "none", "dimensions_of_bonding": 3, "is_polar": false, "nearest_neighbours_Å": {"Ca–P": 2.95, "Sr–P": 3.01}, "neighbours": {"Sr1": "6 P (3 at 3.01 and 3 at 3.31 Å) [SrP₆ octahedron, angles 82 to 108°]", "Sr2": "6 P (3 at 3.07 and 3 at 3.24 Å) [SrP₆ octahedron, angles 81 to 107°]", "Sr3": "6 P (3 at 3.03 and 3 at 3.29 Å) [SrP₆ octahedron, angles 79 to 108°]", "Ca": "6 P (3 at 2.95 and 3 at 3.33 Å) [CaP₆ octahedron, uneven bonds, angles 80 to 108°]", "P": "2 Ca at 2.95 and 3.33 Å and 6 Sr at 3.01 to 3.31 Å"}, "shortest_distances_of_other_pairs_Å": {"Sr–Sr": 3.51, "Sr–Ca": 3.53}, "lowest_mixture_of_other_formulas": [{"formula": "Sr5P4", "space_group": "Cmce", "share_of_atoms": 0.643, "formation_energy_eV_per_atom": -1.302, "structure_is_by_analogy": true}, {"formula": "SrCa2P2", "space_group": "P-3m1", "share_of_atoms": 0.357, "formation_energy_eV_per_atom": -1.351, "structure_is_from": "Alexandria"}], "energy_above_that_mixture_meV_per_atom": 88}, "structure": {"cell": {"a": 9.096}, "sites": [["Sr", "4a", 0.0697, 0.0697, 0.0697], ["Sr", "4a", 0.3196, 0.3196, 0.3196], ["Sr", "4a", 0.5702, 0.5702, 0.5702], ["Ca", "4a", 0.817, 0.817, 0.817], ["P", "12b", 0.0058, 0.7493, 0.1228]], "relaxed_in": "r²SCAN+rVV10", "before_relaxation": {"source": "a calculated one from the Alexandria database", "space_group": "P2_13", "cell": {"a": 9.163}, "sites": [["Sr", "4a", 0.0678, 0.0678, 0.0678], ["Sr", "4a", 0.3185, 0.3185, 0.3185], ["Sr", "4a", 0.5687, 0.5687, 0.5687], ["Ca", "4a", 0.8149, 0.8149, 0.8149], ["P", "12b", 0.0059, 0.7491, 0.1234]]}}, "notes_on_the_results": {"notes": ["Through their 6 P, Sr1 and Sr3 each share faces with 4 Sr and 1 Ca, edges with 3 Sr and 3 Ca, and corners with 12 Sr (Sr–P–Sr 131 to 162°) and 3 Ca. Through its 6 P, Sr2 shares faces with 2 Sr and 3 Ca, edges with 6 Sr, and corners with 12 Sr (Sr–P–Sr 131 to 137°) and 3 Ca. Through its 6 P, Ca shares faces with 5 Sr, edges with 6 Sr, and corners with 9 Sr and 6 Ca (Ca–P–Ca 134°).", "No lower state came from starting with parallel or opposed spins.", "Its Fermi level lies about 0.5 eV below a gap of about 2.0 eV, with 4 holes between them for every 28 atoms."], "on_the_method": {"known_error": "On compounds with a large volume per atom in our tests, it missed measured formation enthalpies by 0.06 eV per atom and volumes by 1.7% on average. Its competing phases and elements may have used any of our builds. Put on one zero, their energies agreed within 0.13 meV per atom in nine of ten, but about one magnetic run in fifty ended in another state."}}, "run_times": {"relaxation_and_ground_state": ["The learned potential PET-MAD, first guess at the structure, which DFT may not use (28 atoms): 11 s on 4 vCPUs (AMD EPYC).", "r²SCAN+rVV10 single point, 13 runs: from 15 s (28 atoms, 54 k-points, light settings) to 2.5 min (56 atoms, 32 k-points, spin-polarised, light settings) on 16 vCPUs, summing to 12 min.", "r²SCAN+rVV10 relaxation (28 atoms, 54 k-points, 4 steps): 24 s on 16 vCPUs (Intel Xeon).", "r²SCAN+rVV10 single point with band energies (28 atoms, 54 k-points, bands at 32 k-points): 29 s on 16 vCPUs (Intel Xeon).", "Together these used 3.4 vCPU-hours."]}}